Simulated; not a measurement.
{"formula": "SrPt6P2", "space_group": "Pa-3", "property": "relaxed structure and formation energy", "method": {"name": "r²SCAN", "program": "our DFT code", "known_error": "On compounds other than oxides and halides in our tests, it missed measured formation enthalpies by 0.06 eV per atom and volumes by 1.6% on average. Its competing phases and elements may have used any of our builds. Put on one zero, their energies agreed within 0.13 meV per atom in nine of ten, but about one magnetic run in fifty ended in another state."}, "notes": ["A learned potential took the relaxation's first steps, and DFT finished it. No distortion of lower symmetry was looked for, except any that an order of spins or orbitals brings, so the crystal may be unstable against one.", "The values with spin–orbit coupling rest on a further run, with no atom moved. All the others leave it out. In our tests on six compounds, our DFT code and VASP differed by 0.01 eV per atom on average in the coupling's effect on the formation energy.", "The hull is built from a list of measured and predicted phases of these elements, in the same method. Most of those were relaxed by a learned potential and then loosely by DFT, which in a few left the potential's cell as it was.", "In our tests the cohesive energies of 22 transition metals missed by 0.4 eV per atom on average, and a compound carries its elements' errors in proportion.", "The states at the Fermi level are averaged over about 0.1 eV.", "The formation energy is relative to fcc Sr (ferromagnetic in r²SCAN, unlike the real metal; the moments lower that metal by about 8 meV per Sr atom), fcc Pt and black P (measured enthalpies usually start from red P or else from white P, which lies higher).", "Our list of phases has no other structure of this formula, so none was compared."], "values": {"formation_energy_eV_per_atom": -0.749, "energy_above_hull_meV_per_atom": 0, "cohesive_energy_eV_per_atom": 5.49, "band_gap_eV": 0.0, "states_at_fermi_level_per_eV_per_atom": 0.36, "unenhanced_sommerfeld_coefficient_mJ_per_K2_per_mol_of_atoms": 0.85, "density_g_per_cm3": 14.2, "volume_Å3_per_atom": 17.16, "magnetic_order": "none", "formation_energy_with_spin_orbit_eV_per_atom": -0.708, "band_gap_with_spin_orbit_eV": 0.0, "states_at_fermi_level_with_spin_orbit_per_eV_per_atom": 0.34, "dimensions_of_bonding": 3, "is_polar": false, "nearest_neighbours_Å": {"Pt–P": 2.34, "Sr–Pt": 3.27}, "neighbours": {"Sr": "12 Pt (6 at 3.27 and 6 at 3.29 Å) and 6 P at 3.50 Å [SrP₆ octahedron, angles 77 to 103°]", "Pt": "2 P at 2.34 and 2.36 Å (136° apart), 6 Pt (2 at 2.82 and 4 at 2.84 Å) and 2 Sr at 3.27 and 3.29 Å", "P": "6 Pt (3 at 2.34 and 3 at 2.36 Å) and 3 Sr at 3.50 Å"}, "lowest_mixture_of_other_formulas": [{"formula": "SrPt8P2", "space_group": "C2/m", "share_of_atoms": 0.47, "formation_energy_eV_per_atom": -0.617, "structure_is_by_analogy": true}, {"formula": "Sr2Pt8P", "space_group": "Amm2", "share_of_atoms": 0.376, "formation_energy_eV_per_atom": -0.791, "structure_is_by_analogy": true}, {"formula": "PtP2", "space_group": "Pa-3", "share_of_atoms": 0.154, "formation_energy_eV_per_atom": -0.794, "structure_is_from": "the Materials Project"}], "energy_above_that_mixture_meV_per_atom": -39}, "measured": ["Measured at an unlisted temperature: a = 8.474 Å (Lv et al., Inorganic Chemistry, 2014; COD 4342058). The relaxed volume is 1.5% larger. In the measured cell, the relaxed fractional coordinates put every atom within 0.03 Å of its measured place.", "Measured: volume 16.90 Å³/atom (296 K, diffraction)."], "structure": {"cell": {"a": 8.516}, "sites": [["Sr", "4a", 0, 0, 0], ["Pt", "24d", 0.0772, 0.158, 0.6562], ["P", "8c", 0.305, 0.305, 0.305]], "relaxed_in": "r²SCAN", "before_relaxation": {"source": "a measured one from the Crystallography Open Database", "space_group": "Pa-3", "cell": {"a": 8.474}, "sites": [["Sr", "4a", 0, 0, 0], ["Pt", "24d", 0.079, 0.1559, 0.6571], ["P", "8c", 0.3063, 0.3063, 0.3063]]}}, "notes_on_the_results": {"notes": ["Through its 6 P, Sr shares corners with 12 Sr (Sr–P–Sr 119°). That count leaves out Pt.", "The relaxed crystal is itself among the listed phases, one from the Materials Project, and the Materials Project or the COD lists a sample in its space group.", "No lower state came from starting with parallel spins."]}, "run_times": {"relaxation_and_ground_state": ["The learned potential PET-MAD, first guess at the structure, which DFT may not use (36 atoms): 17 s on 4 vCPUs (AMD EPYC).", "Our DFT code, r²SCAN single point, 2 runs (36 atoms): 14 s (54 k-points, light settings) and 28 s (3×3×3 k-mesh, spin-polarised) on 4 vCPUs (AMD EPYC).", "Our DFT code, r²SCAN single point, 3 runs (36 atoms): from 13 s (54 k-points, spin-polarised, light settings) to 18 s (128 k-points) on 16 vCPUs (AMD EPYC), summing to 47 s.", "Our DFT code, r²SCAN relaxation (36 atoms, 54 k-points, 4 steps): 16 s on 16 vCPUs (AMD EPYC).", "Our DFT code, r²SCAN single point with band energies (36 atoms, 5×5×5 k-mesh, bands at 35 k-points): 26 s on 16 vCPUs (AMD EPYC).", "Our DFT code, r²SCAN single point with density of states (36 atoms, 32 k-points, 256-point k-mesh for the density of states): 19 s on 16 vCPUs (AMD EPYC).", "Our DFT code, r²SCAN+SOC single point with density of states (36 atoms, 32 k-points, 256-point k-mesh for the density of states): 60 s on 16 vCPUs (AMD EPYC).", "Together these used 49 vCPU-minutes."]}}